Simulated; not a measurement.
{"step": "CHC* + O* → C2* + OH*", "face": "Ir(100)", "about": "Part of a network of reactions for the thermal atomic layer deposition of Ir on itself. The slab was cut from the crystal at rev-vdW-DF2's lattice (a = 3.859 Å), and is 7.7 Å thick, with its lowest 60% of atoms held. In rev-vdW-DF2 its surface energy is 22% above that of the lowest face that was tried, (111). In rev-vdW-DF2's tests of this slab with Cl, CO and an adatom, a finer k-mesh than the energies' moved an energy of adsorption by up to 0.009 eV (0.5%), a wider cell (where the site was the same) by 0.02 eV (0.9%), and more held layers by 0.06 eV (3.3%), where the percentages are of those energies' mean size. This face is as it was cut. A real clean Ir(100) takes on a denser, nearly hexagonal top layer, which many adsorbates undo, and which wasn't calculated.", "method": "Plane-wave PAW DFT in our DFT code. rev-vdW-DF2 made the structures and vibrations, from starts that learned potentials proposed, and r²SCAN+rVV10, optB88-vdW and RPBE are single points on those structures. optB88-vdW is close kin to rev-vdW-DF2, so their agreement shows little, and RPBE has no dispersion, so it binds large fragments too weakly. A star marks what is adsorbed. Each fragment is alone in its cell on a clean face, where a film that grows is crowded and rough. Energies are electronic, with no zero-point energy unless they say so. The slab is Ir80, with its lowest 48 atoms held, in a cell of 1.19 nm² by 22.5 Å, with a dipole correction. Its k-mesh is 2×2 shifted for structures and 3×3 shifted for energies, which are extrapolated from a Gaussian smearing of 0.2 eV. Each energy had a search for lower electronic states. rev-vdW-DF2's also tested for a magnet, and the other methods have spin only where it found one. Wavenumbers are with the slab held still, so by the reduced mass the stretch of a bond to one of its atoms is too low, by up to about half where that atom is much the lighter. Reactants and products are each at their lowest found, and apart, from runs that aren't among those timed here. Atoms count as bonded within 1.22 times the sum of their covalent radii plus 0.1 Å, and hollows of different stacking aren't told apart.", "search": "The learned potential PET-MAD began 18 scans and 40 guesses with the bonds half made, and refined the lowest, which it also tried at 24 other places. Another learned potential climbed from 32 copies of the lowest tops. DFT tried 2 of the lowest paths, and a lower one may exist. Moves between sites and conformers are taken to be faster than the step. One calculator jumped between all these structures, which is the likely cause of any warning on its trajectory's energy.", "known_errors": ["Against 15 barriers of small molecules on Ru, Rh, Ir and NiAl, derived from measurements (three are those of functionals that match molecular beams, one of them RPBE), the mean absolute error was 0.41 eV (46% of the mean size) in rev-vdW-DF2, 0.50 (55%) in r²SCAN+rVV10, 0.35 (39%) in optB88-vdW and 0.16 (18%) in RPBE. On average rev-vdW-DF2 put the 7 from the gas 0.56 eV (77%) too low, the 5 splittings on the surface 0.29 eV (31%) too low and the 3 recombinations 0.28 eV (22%) too high. In rev-vdW-DF2, 29 differences between them of over 0.2 eV (0.87 on average) were 58% off, and 86% had the right sign. So rev-vdW-DF2 missed our pass mark (0.2 eV and 25%, with differences under 50% off and 85% right in sign). RPBE met it. Trends between faces are barely tested. No measured case had a halogen, a precursor or a large ligand, or was on Mo or a silicide.", "A random 162 steps were searched again on PET-MAD alone, about three times as hard and from another seed. In rev-vdW-DF2 its top was over 0.1 eV lower (about 14% of a typical barrier) in 24, and that much higher in 11. Only 10 of the lower ones were converged saddles that lead to the products, and those were at most 0.5 eV lower.", "As a test of the program alone, VASP made r²SCAN+rVV10 single points on the same structures for 1099 steps of smaller fragments without spin. Its barriers differed from our DFT code's by a mean 0.004 eV (0.6% of their mean size), and by at most 0.03."], "outcome": "The top is a saddle that was converged on DFT's forces, with a negative curvature along its mode. DFT relaxations from its two sides gave the structures before and after it. Those could stop at 0.05 eV/Å, so either may be a shelf and no true minimum.", "top_above_the_reactants_eV": {"rev-vdW-DF2": 1.2, "r²SCAN+rVV10": 1.22, "optB88-vdW": 1.27, "RPBE": 1.28, "range": "0.08 eV, 6% of their mean size (0.07 eV without RPBE)"}, "reaction_energy_eV": {"rev-vdW-DF2": 0.71, "r²SCAN+rVV10": 0.69, "optB88-vdW": 0.69, "RPBE": 0.73, "range": "0.04 eV, 6% of their mean size (0.02 eV without RPBE)", "signs": "agree"}, "rates": {"about": "By transition-state theory, at kT/h over the highest in free energy of the top and the two sides, with no tunnelling, diffusion or count of equivalent paths. Where two fragments meet, a constant is per site, and is to be multiplied by both coverages. The adsorbate's atoms vibrate harmonically on a rigid slab, with imaginary modes and those under 50 cm⁻¹ raised to that, which understates the entropy of what is loosely bound.", "°C": [200, 300, 400], "forward": {"rev-vdW-DF2_zero_point_change_to_the_top_eV": -0.14, "rev-vdW-DF2_prefactor_over_the_top_at_300_°C_per_s": "7.0e+12", "log10_rate_constant_per_s": {"rev-vdW-DF2": [1.5, 3.5, 4.9], "r²SCAN+rVV10": [1.2, 3.3, 4.8], "optB88-vdW": [0.7, 2.9, 4.4], "RPBE": [0.6, 2.8, 4.3], "range": [0.9, 0.7, 0.6], "range_without_RPBE": [0.8, 0.6, 0.5]}}, "backward": {"rev-vdW-DF2_zero_point_change_to_the_top_eV": -0.15, "rev-vdW-DF2_prefactor_over_the_top_at_300_°C_per_s": "6.1e+12", "log10_rate_constant_per_s": {"rev-vdW-DF2": [9.2, 9.8, 10.3], "r²SCAN+rVV10": [8.7, 9.4, 10.0], "optB88-vdW": [8.2, 9.0, 9.6], "RPBE": [8.5, 9.3, 9.8], "range": [1.0, 0.8, 0.7], "range_without_RPBE": [1.0, 0.8, 0.7]}}}, "in_rev-vdW-DF2": {"apart": {"CHC*": "C to 2 Ir (×2)", "O*": "O to 2 Ir", "C2*": "C to 2 Ir (×2)", "OH*": "O to 2 Ir"}, "along_the_path": {"before": {"eV_against_the_top_on_the_structures_mesh": -1.23, "parting_C2–H3_Å": 1.09, "forming_H3–O4_Å": 3.04, "bonded": "C to 2 Ir (×2); O to 2 Ir"}, "top": {"eV_against_the_top_on_the_structures_mesh": 0.0, "parting_C2–H3_Å": 1.36, "forming_H3–O4_Å": 1.29, "bonded": "C to 4 Ir; C to 2 Ir; O to 2 Ir"}, "after": {"eV_against_the_top_on_the_structures_mesh": -0.59, "parting_C2–H3_Å": 2.49, "forming_H3–O4_Å": 0.98, "bonded": "C to 2 Ir (×2); O to 2 Ir"}}, "at_the_top": {"bonds_to_the_slab_Å": {"C1–Ir(s)": [2.1, 2.1, 2.38, 2.38], "C2–Ir(s)": [2.08, 2.08], "O4–Ir(s)": [2.02, 2.02]}, "own_bonds_Å": {"C1–C2": 1.39, "C2–H3": 1.36}, "bader_charge_e": -1.14, "bader_charges_e": {"C1": -0.33, "C2": -0.42, "H3": 0.47, "O4": -0.85}, "work_function_eV": {"clean": 5.81, "with_it": 5.85}, "d_band_centre_of_the_bonded_atoms_when_clean_eV": -2.02, "largest_move_of_a_slab_atom_Å": 0.11, "wavenumbers_cm-1": "1507i 221 276 372 394 396 428 476 550 1135 1161 1374", "structure_Å": "C1 0.00 0.00 1.14; C2 0.00 1.34 1.50; H3 0.00 2.66 1.82; O4 0.00 3.92 1.51; Ir(s) 1.36 -1.20 0.08; Ir(s) 1.46 1.50 0.02; Ir(s) -1.36 -1.20 0.08; Ir(s) -1.46 1.50 0.02; Ir(s) 1.41 4.23 0.10; Ir(s) -1.42 4.23 0.10"}}, "run_times": ["a search for a fragment's poses with the learned potential PET-MAD (83 atoms): 199 s on 16 vCPUs (AMD EPYC).", "a search for a step's saddles with the learned potential PET-MAD (84 atoms): 1,480 s on 16 vCPUs (AMD EPYC).", "rev-vdW-DF2 search for a saddle and its ends in our DFT code, with the learned potential PET-MAD choosing the steps (84 atoms): 758 s on 16 vCPUs (AMD EPYC).", "rev-vdW-DF2 relaxation of a slab in our DFT code (80 atoms): 58 s on 16 vCPUs (Intel Xeon).", "rev-vdW-DF2 single point on a slab in our DFT code, with a search for lower electronic states, 3 runs (80 to 84 atoms): 42 to 534 s each on 16 vCPUs (AMD EPYC).", "r²SCAN+rVV10 single point on a slab in our DFT code, with a search for lower electronic states, 2 runs (80 to 84 atoms): 184 to 442 s each on 16 vCPUs (AMD EPYC, Intel Xeon).", "optB88-vdW single point on a slab in our DFT code, with a search for lower electronic states, 2 runs (80 to 84 atoms): 99 to 162 s each on 16 vCPUs (Intel Xeon).", "RPBE single point on a slab in our DFT code, with a search for lower electronic states, 2 runs (80 to 84 atoms): 43 to 84 s each on 16 vCPUs (AMD EPYC, Intel Xeon).", "searches for saddles and their ends with a learned potential, and not DFT (84 atoms): 14 s on one shared H100.", "rev-vdW-DF2 force constants of an adsorbate by finite differences in our DFT code (84 atoms): 943 s on 16 vCPUs (Intel Xeon)."]}